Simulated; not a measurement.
{"material": "amorphous Sb₅₉Te₂₃Se₁₈", "nominal_atomic_percent": {"Sb": 59.0, "Se": 18.0, "Te": 23.0}, "how_its_cells_were_made": "A learned potential (a NEP) cooled 6 melts of about 100 atoms (starting temperature 1200 K) at 0.7 to 6.3 K/ps, under 0.3 GPa, and another, PET-MAD, annealed them. VASP, in r²SCAN+rVV10 without spin, then relaxed each glass's atoms and volume at 0 K. The melts were cooled under a load, which was chosen to bring six trial glasses near their measured densities. So fast a quench leaves more disorder than a real glass has, and the composition may really crystallise or unmix.", "cell": "Number 3 of 6. One cell's values scatter about the glass's.", "atoms_in_the_cell": {"Sb": 58, "Se": 18, "Te": 23}, "structure": {"method": "A learned potential's quench, last relaxed in r²SCAN+rVV10 by our DFT code.", "cubic_cell_side_angstrom": 14.751, "positions_angstrom": {"Sb": [[1.3, 8.75, 3.48], [3.62, 7.03, 0.64], [1.61, 13.87, 11.29], [11.78, 8.45, 1.73], [13.27, 14.72, 2.76], [4.76, 0.92, 3.31], [0.68, 1.32, 6.58], [7.11, 0.48, 12.02], [3.01, 1.55, 10.48], [3.96, 6.65, 6.94], [4.6, 9.56, 6.62], [0.89, 4.98, 4.96], [5.31, 5.45, 9.18], [3.5, 9.71, 1.87], [10.69, 0.99, 14.17], [4.88, 14.71, 13.8], [7.51, 4.41, 3.6], [7.6, 0.53, 2.52], [1.83, 9.99, 6.04], [7.64, 11.26, 3.64], [5.9, 12.57, 5.69], [3.53, 12.4, 12.79], [8.82, 14.55, 8.28], [13.09, 4.3, 0.84], [8.5, 13.04, 13.58], [1.85, 12.31, 8.83], [1.06, 1.02, 3.69], [13.49, 12.09, 11.8], [9.21, 7.48, 2.64], [7.84, 6.52, 12.38], [3.06, 1.89, 0.3], [5.56, 4.11, 0.17], [9.41, 3.1, 10.91], [2.06, 12.7, 5.05], [14.62, 7.08, 14.2], [9.31, 9.27, 4.94], [6.47, 13.13, 0.88], [7.88, 5.5, 7.71], [12.36, 13.89, 9.61], [9.6, 10.24, 9.4], [5.9, 0.82, 5.96], [12.01, 7.2, 12.92], [0.35, 4.87, 12.28], [6.11, 7.93, 10.47], [11.89, 10.22, 4.06], [10.68, 11.7, 0.22], [13.72, 0.89, 11.57], [1.91, 12.63, 0.94], [7.34, 10.88, 11.99], [5.94, 10.11, 14.37], [13.28, 8.37, 5.87], [12.9, 4.7, 8.09], [5.6, 12.8, 10.64], [11.72, 14.61, 5.2], [12.95, 10.38, 7.95], [11.12, 6.8, 6.96], [13.14, 6.25, 3.0], [1.31, 9.21, 12.73]], "Se": [[12.37, 13.83, 14.22], [4.64, 8.17, 13.16], [9.47, 5.68, 10.49], [11.9, 2.66, 12.5], [6.39, 4.41, 12.32], [4.18, 12.59, 3.47], [6.9, 6.31, 5.42], [0.35, 12.22, 3.1], [6.13, 6.46, 1.2], [9.92, 14.03, 10.64], [13.01, 5.73, 10.98], [2.74, 6.58, 3.72], [0.02, 10.09, 10.6], [0.98, 3.46, 2.79], [11.58, 8.5, 9.42], [10.63, 11.45, 7.34], [7.33, 12.44, 8.26], [3.0, 3.15, 12.81]], "Te": [[0.39, 2.56, 9.74], [3.45, 14.53, 7.92], [10.06, 13.11, 3.34], [2.65, 3.39, 6.53], [8.65, 9.3, 0.28], [7.72, 8.4, 8.14], [3.88, 10.46, 9.55], [0.75, 0.35, 14.7], [14.72, 10.82, 14.75], [1.47, 7.07, 8.4], [7.0, 1.8, 9.3], [8.35, 2.29, 5.3], [11.54, 2.21, 2.08], [4.8, 3.74, 3.36], [13.78, 13.04, 6.4], [10.64, 5.31, 14.58], [10.81, 5.38, 4.36], [10.93, 2.71, 8.56], [5.53, 8.97, 3.69], [13.22, 3.02, 5.74], [7.96, 2.72, 0.72], [11.23, 10.53, 12.41], [2.32, 6.52, 10.98]]}}, "density": {"method": "The volume that VASP's r²SCAN+rVV10 gave after the learned potential's quench.", "known_error": "It was about 4% under the measured density in 32 chalcogenide glasses and films.", "g_per_cm3": 5.91}, "thermal_conductivity": {"method": "Calculated by the harmonic theory of Allen and Feldman, in r²SCAN+rVV10 without spin, by our plane-wave PAW DFT code. That relaxed the cell's atoms again at its volume, to 0.003 eV/Å, and found its force constants by perturbation theory, at 300 eV and Γ. They were interpolated to 4×4×4 wavevectors. The long-ranged forces of the Born charges are left out in this cell, where the filled and empty levels at that k-point, which may be a defect's, lie within 0.5 eV, and the levels there are smeared by 0.05 eV. A mode's diffusivity sums its couplings to the others by the heat flux, and we gave that sum's delta function a Gaussian's standard deviation of 0.29 meV, which is four spacings of the lower half of the modes. The modes have Bose–Einstein statistics, and the structure is frozen at every temperature. Anharmonicity, the long free paths of sound waves, any electrons' heat and a film's interfaces are left out.", "known_error": "It usually reads low, and it failed its check on changes. For about 35 chalcogenide glasses and films at room temperature, it gave a median of about 0.75 of the measured value, and 0.6 to 1.15 for eight in ten. Most bulk selenides read about 0.7, as did Ge₂Sb₂Te₅, the best-measured film, while one laboratory's films and two Te-rich glasses mostly read high. It followed the changes among bulk Ge–Ga–Se glasses, but among like tellurides it did worse than assuming none. Other temperatures are unchecked, and many such glasses soften or crystallise below 600 K.", "at_300_k_w_per_m_k": 0.161, "along_x_y_and_z_at_300_k_w_per_m_k": [0.148, 0.163, 0.173], "by_temperature_w_per_m_k": {"100 K": 0.151, "150 K": 0.157, "200 K": 0.16, "250 K": 0.161, "300 K": 0.161, "400 K": 0.162, "500 K": 0.162, "600 K": 0.162}}, "notes_on_the_results": {"remarks": ["3 of the 6 melts showed Bragg peaks at first, and ended amorphous only when cooled again, faster."]}, "run_times": ["r²SCAN+rVV10 relaxation, perturbation theory and Allen–Feldman sums in our DFT code (99 atoms): 1,122 s on 16 vCPUs (AMD EPYC)."]}